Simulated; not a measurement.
{"material": "R-3m Bi(01-12) on Pmmn Cu₃Sn(100)", "family": "joints between two conductors", "design": {"substrate": "Cu3Sn", "film": "Bi", "fit": 1}, "method": "One abrupt interface between two stoichiometric slabs in vacuum, at 0 K, with the film strained to the substrate. Indices are on the axes of each space group's standard setting. Each crystal was relaxed beforehand in r²SCAN+rVV10 in VASP. The learned potential PET-MAD ranked its faces and endings, and with D3 chose the arrangement, and but for magnetic metals and some other magnets set the film's thinning and inner displacements and each slab's far face, which DFT holds as they are. r²SCAN+rVV10 in our DFT code (PAW, 480 eV, dipole correction) relaxed up to 6 Å on each side of the interface, and the same atoms of each slab alone, for up to three pairs of endings. The values are those of the pair with the highest work of separation less the cost of its two cuts, which is the potential's less what the bare slabs gain in DFT.", "check_against_measurements": {"summary": "The works were compared with published values for 30 pairs. The 6 pairs of solid elements, whose values rest on estimated surface energies, were 0.27 J/m² off (root mean square), but the 24 of a metal on a carbide, nitride or boride, mostly measured as liquid drops and then raised by 28% (the median by which the solid metals' calculated surface energies exceed their liquids' measured surface tensions), were 1.3 J/m² too high on average, and their differences hardly beat predicting none (1.15 against 1.26 J/m²). The work functions of 41 faces, nearly all of elements, were 0.31 eV off, and 0.11 eV too low on average. Works between other compounds, and the distance, are unchecked. About a fifth of the library was added after this comparison: most of its magnets, ordered alloys and semimetals, every crystal of over 24 atoms, and those with Pr, Nd or a noble gas.", "properties": {"work of separation": {"bar": "missed, with an error in a change of 1.18 J/m², against a bar of 0.45 and 1.44 for predicting no change", "least_change_taken_as_resolved": "1.45 J/m²"}, "contact potential": {"bar": "missed, with an error in a change of 0.41 eV, against a bar of 0.30 and 0.82 for predicting no change", "least_change_taken_as_resolved": "0.45 eV"}}}, "warnings": ["So thin a slab of Bi(01-12) tends to pair its four planes into two bilayers, and then lacks the bulk's interior.", "Nothing tests how far the two crystals would react in time, or whether this interface could be grown. Other faces, endings or oxygen contents can give very different values."], "caution": "Some of these results are doubtful; see the notes after them.", "substrate": {"formula": "Cu3Sn", "space_group": "Pmmn", "lattice_lengths_A": [4.282, 5.459, 4.757], "face": "(100)", "cells_in_the_ending": 1, "outer_planes_before_relaxing": "Cu₃Sn, Cu₃Sn at 2.1 Å", "on_the_relaxed_bare_face": "each element's outermost atom lies at a depth of 0.0 Å for Sn and 0.3 Å for Cu", "bare_work_function_eV": 4.76}, "film": {"formula": "Bi", "space_group": "R-3m", "lattice_lengths_A": [4.524, 4.524, 12.052], "face": "(01-12)", "cells_in_the_ending": 1, "outer_planes_before_relaxing": "Bi₂, Bi₂ at 3.4 Å", "note": "The lattice lengths are the unstrained crystal's, and the bare levels the strained film's.", "bare_work_function_eV": 3.91}, "fit": "5 cells of Bi(01-12) on 4 of Cu₃Sn(100), with [01-1-1] along [001], in 103.9 Å² and 136 atoms; the film is strained by −0.7% and −3.5% in the plane and +1.1% along its normal", "values": {"work_of_separation_J_per_m2": 1.06, "shortest_distance_across_A": 2.82, "contact_potential_eV": -0.85}, "standard_errors": {"contact_potential_eV": 0.06}, "definitions": {"work_of_separation_J_per_m2": "The energy to part the interface into two relaxed slabs, with the film still strained.", "shortest_distance_across_A": "The shortest distance between an atom of the substrate and one of the film.", "contact_potential_eV": "The film's work function less the substrate's, on the bare faces that join.", "standard_errors": "Rough allowances for tied endings, a field in a slab, charge in r²SCAN's bands or a semimetal's gap on the k-mesh. They aren't statistical, and leave out the method's own error."}, "search": ["the learned potential PET-MAD, with D3's dispersion, relaxed 32 placings, and has a work of separation of 1.14 J/m² for this one", "Cu₃Sn ends, before relaxing and in one cell of its face, in Cu₃Sn, Cu₃Sn at 2.1 Å", "Bi ends, before relaxing and in one cell of its face, in Bi₂, Bi₂ at 3.4 Å"], "other_endings": [], "bonding": "shortest distance across 2.82 Å (Bi–Cu, the film's atom first); contacts within 1.17 times their covalent radii and 0.7 Å of both atoms' shortest: Bi–Cu 16.4 per nm² at 2.82–3.25 Å, Bi–Sn 5.8 per nm² at 3.16–3.34 Å", "structure": {"cell_A": [[4.757, 0.0, 0.0], [0.0, 21.838, 0.0], [0.0, 0.0, 38.4]], "symbols": "Cu Cu Cu Sn Cu Cu Cu Sn Cu Cu Cu Sn Cu Cu Cu Sn Cu Cu Cu Sn Cu Cu Cu Sn Cu Cu Cu Sn Cu Cu Cu Sn Cu Cu Cu Sn Cu Cu Cu Sn Cu Cu Cu Sn Cu Cu Cu Sn Cu Cu Cu Sn Cu Cu Cu Sn Cu Cu Cu Sn Cu Cu Cu Sn Cu Cu Cu Sn Cu Cu Cu Sn Cu Cu Cu Sn Cu Cu Cu Sn Cu Cu Cu Sn Cu Cu Cu Sn Cu Cu Cu Sn Cu Cu Cu Sn Bi Bi Bi Bi Bi Bi Bi Bi Bi Bi Bi Bi Bi Bi Bi Bi Bi Bi Bi Bi Bi Bi Bi Bi Bi Bi Bi Bi Bi Bi Bi Bi Bi Bi Bi Bi Bi Bi Bi Bi", "substrate_atoms": 96, "positions_from_the_learned_potential_A": [[3.82, 0.0, 7.83], [1.63, 1.41, 7.83], [1.63, 4.05, 7.83], [3.99, 2.73, 7.49], [0.87, 2.73, 9.9], [3.15, 1.42, 9.88], [3.16, 4.04, 9.88], [0.78, 0.0, 9.89], [3.8, 21.84, 12.0], [1.64, 1.39, 12.02], [1.64, 4.07, 12.02], [4.01, 2.73, 12.06], [0.95, 2.72, 14.15], [3.12, 1.34, 14.16], [3.12, 4.12, 14.15], [0.75, 21.84, 14.15], [3.8, 21.84, 16.31], [1.63, 1.36, 16.28], [1.62, 4.07, 16.23], [3.99, 2.73, 16.29], [0.92, 2.72, 18.36], [3.14, 1.42, 18.47], [3.11, 4.09, 18.42], [0.78, 21.83, 18.45], [3.82, 5.46, 7.83], [1.63, 6.87, 7.83], [1.63, 9.51, 7.83], [3.99, 8.19, 7.49], [0.87, 8.19, 9.9], [3.15, 6.88, 9.88], [3.16, 9.5, 9.88], [0.78, 5.46, 9.89], [3.8, 5.46, 12.0], [1.64, 6.85, 12.02], [1.64, 9.53, 12.02], [4.01, 8.19, 12.06], [0.96, 8.2, 14.15], [3.12, 6.8, 14.15], [3.12, 9.58, 14.16], [0.75, 5.46, 14.13], [3.79, 5.46, 16.26], [1.63, 6.85, 16.23], [1.64, 9.56, 16.29], [4.0, 8.19, 16.29], [0.94, 8.21, 18.38], [3.11, 6.83, 18.42], [3.16, 9.52, 18.45], [0.75, 5.47, 18.37], [3.82, 10.92, 7.83], [1.63, 12.33, 7.83], [1.63, 14.97, 7.83], [3.99, 13.65, 7.49], [0.87, 13.65, 9.9], [3.15, 12.34, 9.88], [3.16, 14.96, 9.88], [0.78, 10.92, 9.89], [3.8, 10.92, 12.0], [1.64, 12.31, 12.02], [1.64, 14.99, 12.02], [4.01, 13.65, 12.06], [0.98, 13.65, 14.14], [3.12, 12.24, 14.14], [3.11, 15.05, 14.14], [0.75, 10.92, 14.15], [3.81, 10.93, 16.3], [1.64, 12.29, 16.27], [1.64, 14.99, 16.27], [4.0, 13.65, 16.23], [0.89, 13.64, 18.36], [3.17, 12.36, 18.44], [3.15, 15.01, 18.39], [0.79, 10.93, 18.46], [3.82, 16.38, 7.83], [1.63, 17.79, 7.83], [1.63, 20.43, 7.83], [3.99, 19.11, 7.49], [0.87, 19.11, 9.9], [3.15, 17.8, 9.88], [3.16, 20.42, 9.88], [0.78, 16.38, 9.89], [3.8, 16.38, 12.0], [1.64, 17.76, 12.02], [1.64, 20.45, 12.02], [4.01, 19.11, 12.06], [0.98, 19.11, 14.15], [3.11, 17.71, 14.14], [3.12, 20.52, 14.14], [0.75, 16.38, 14.15], [3.79, 16.38, 16.26], [1.63, 17.77, 16.28], [1.64, 20.46, 16.27], [4.0, 19.11, 16.23], [0.87, 19.12, 18.39], [3.14, 17.75, 18.39], [3.16, 20.39, 18.44], [0.76, 16.38, 18.41], [1.56, 20.67, 30.91], [4.27, 1.01, 30.66], [4.04, 1.0, 27.61], [1.94, 20.66, 27.77], [1.74, 3.2, 24.41], [4.43, 1.04, 24.35], [4.16, 1.03, 21.23], [2.04, 20.69, 21.24], [1.56, 3.2, 30.91], [4.27, 5.38, 30.66], [4.04, 5.37, 27.61], [1.94, 3.19, 27.77], [1.74, 7.56, 24.4], [4.44, 5.38, 24.34], [4.11, 5.38, 21.19], [2.03, 3.16, 20.91], [1.56, 7.57, 30.91], [4.27, 9.75, 30.66], [4.04, 9.74, 27.61], [1.94, 7.56, 27.77], [1.7, 11.96, 24.45], [4.42, 9.72, 24.34], [4.17, 9.73, 21.21], [2.02, 7.61, 20.95], [1.56, 11.93, 30.91], [4.27, 14.12, 30.66], [4.04, 14.11, 27.61], [1.94, 11.92, 27.77], [1.68, 16.3, 24.44], [4.39, 14.12, 24.25], [4.19, 14.06, 20.82], [2.06, 11.92, 21.26], [1.56, 16.3, 30.91], [4.27, 18.48, 30.66], [4.04, 18.47, 27.61], [1.94, 16.29, 27.77], [1.7, 20.65, 24.44], [4.39, 18.49, 24.25], [4.19, 18.56, 20.86], [2.11, 16.3, 21.24]], "relaxed_positions_A": [[3.82, 0.0, 7.83], [1.63, 1.41, 7.83], [1.63, 4.05, 7.83], [3.99, 2.73, 7.49], [0.87, 2.73, 9.9], [3.15, 1.42, 9.88], [3.16, 4.04, 9.88], [0.78, 0.0, 9.89], [3.8, 21.84, 12.0], [1.64, 1.39, 12.02], [1.64, 4.07, 12.02], [4.01, 2.73, 12.06], [0.96, 2.72, 14.16], [3.12, 1.34, 14.18], [3.12, 4.12, 14.16], [0.73, 21.84, 14.15], [3.82, 21.83, 16.35], [1.64, 1.34, 16.3], [1.63, 4.07, 16.25], [4.0, 2.73, 16.31], [0.94, 2.71, 18.39], [3.16, 1.4, 18.5], [3.12, 4.08, 18.45], [0.79, 21.83, 18.49], [3.82, 5.46, 7.83], [1.63, 6.87, 7.83], [1.63, 9.51, 7.83], [3.99, 8.19, 7.49], [0.87, 8.19, 9.9], [3.15, 6.88, 9.88], [3.16, 9.5, 9.88], [0.78, 5.46, 9.89], [3.8, 5.46, 12.0], [1.64, 6.85, 12.02], [1.64, 9.53, 12.02], [4.01, 8.19, 12.06], [0.97, 8.2, 14.16], [3.12, 6.8, 14.16], [3.12, 9.57, 14.18], [0.74, 5.46, 14.14], [3.78, 5.46, 16.3], [1.63, 6.85, 16.25], [1.65, 9.57, 16.31], [4.01, 8.19, 16.32], [0.95, 8.21, 18.41], [3.12, 6.83, 18.46], [3.18, 9.52, 18.49], [0.76, 5.46, 18.39], [3.82, 10.92, 7.83], [1.63, 12.33, 7.83], [1.63, 14.97, 7.83], [3.99, 13.65, 7.49], [0.87, 13.65, 9.9], [3.15, 12.34, 9.88], [3.16, 14.96, 9.88], [0.78, 10.92, 9.89], [3.8, 10.92, 12.0], [1.64, 12.31, 12.02], [1.64, 14.99, 12.02], [4.01, 13.65, 12.06], [1.0, 13.64, 14.15], [3.11, 12.22, 14.16], [3.11, 15.06, 14.14], [0.74, 10.91, 14.15], [3.83, 10.93, 16.35], [1.64, 12.28, 16.29], [1.64, 14.99, 16.29], [4.0, 13.64, 16.22], [0.86, 13.64, 18.37], [3.16, 12.37, 18.47], [3.12, 15.0, 18.41], [0.81, 10.92, 18.5], [3.82, 16.38, 7.83], [1.63, 17.79, 7.83], [1.63, 20.43, 7.83], [3.99, 19.11, 7.49], [0.87, 19.11, 9.9], [3.15, 17.8, 9.88], [3.16, 20.42, 9.88], [0.78, 16.38, 9.89], [3.8, 16.38, 12.0], [1.64, 17.76, 12.02], [1.64, 20.45, 12.02], [4.01, 19.11, 12.06], [0.99, 19.11, 14.15], [3.11, 17.7, 14.15], [3.11, 20.53, 14.16], [0.74, 16.38, 14.15], [3.79, 16.38, 16.3], [1.63, 17.77, 16.29], [1.63, 20.47, 16.29], [3.99, 19.12, 16.24], [0.85, 19.12, 18.39], [3.12, 17.75, 18.41], [3.14, 20.38, 18.47], [0.76, 16.38, 18.42], [1.62, 20.68, 30.99], [4.32, 1.03, 30.74], [4.1, 1.01, 27.69], [1.99, 20.67, 27.85], [1.77, 3.21, 24.51], [4.44, 1.05, 24.46], [4.13, 1.04, 21.29], [2.04, 20.69, 21.35], [1.62, 3.21, 30.99], [4.32, 5.39, 30.74], [4.1, 5.38, 27.69], [1.99, 3.2, 27.85], [1.76, 7.57, 24.51], [4.46, 5.39, 24.43], [4.09, 5.39, 21.21], [2.01, 3.16, 20.97], [1.62, 7.58, 30.99], [4.32, 9.76, 30.74], [4.1, 9.75, 27.69], [1.99, 7.57, 27.85], [1.73, 11.96, 24.56], [4.43, 9.73, 24.45], [4.13, 9.74, 21.27], [2.0, 7.62, 21.01], [1.62, 11.95, 30.99], [4.32, 14.13, 30.74], [4.1, 14.12, 27.69], [1.99, 11.94, 27.85], [1.72, 16.31, 24.53], [4.41, 14.12, 24.38], [4.16, 14.04, 20.84], [2.04, 11.93, 21.37], [1.62, 16.31, 30.99], [4.32, 18.5, 30.74], [4.1, 18.49, 27.69], [1.99, 16.3, 27.85], [1.74, 20.65, 24.56], [4.42, 18.49, 24.38], [4.17, 18.58, 20.89], [2.11, 16.31, 21.28]], "largest_force_eV_per_A": 0.011}, "notes_on_the_results": {"warnings": ["Bi has few states at its Fermi level, which its faces, strain or doping can therefore move, and it's calculated without spin–orbit coupling. On this k-mesh its slab shows a gap of 0.12 eV, within which that level is unsure, and the standard errors allow half of it."]}, "run_times": ["structure search with the learned potential PET-MAD and D3 (136 atoms): 246 s on 16 vCPUs (AMD EPYC).", "r²SCAN+rVV10 relaxation of a slab in our DFT code, 3 runs (40 to 136 atoms): 48 to 678 s each on 16 vCPUs (AMD EPYC).", "r²SCAN+rVV10 single point of a slab in our DFT code (136 atoms): 445 s on 60 vCPUs (Intel Xeon).", "r²SCAN+rVV10 single point of a slab in our DFT code, 2 runs (40 to 96 atoms): 170 to 581 s each on 16 vCPUs (AMD EPYC, Intel Xeon)."]}